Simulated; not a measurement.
{"what": "The passage of one Ni atom through monolayer 1H-MoSe₂ with one Mo vacancy.", "series": ["Metals through monolayer 1H-MoSe₂ with one Mo vacancy (the metal changes)", "Ni through openings in monolayer 1H-MoSe₂ (the opening changes)", "Ni through sheets with one metal vacancy (the sheet changes)"], "method": "Plane-wave PAW DFT in our DFT code, with a smooth cutoff about 480 eV, Gaussian smearing of 0.01 eV, a dipole correction and a search for lower electronic states at each minimum and top. Structures, and every value that names no other method, are from r²SCAN+rVV10 on Γ alone, at its own lattice constant. The values of HSE06+rVV10, rev-vdW-DF2, RPBE are single points at those structures, and not their own minima or saddles. HSE06's rVV10 has our DFT code's own fitted damping. RPBE has no dispersion. Each value under energies includes the change that r²SCAN+rVV10 gave on a Γ-centred 3×3 k-mesh. The periodic cell is neutral, with one guest, and the sheet free-standing, with no substrate, metal film or field. Energies are static, with no zero-point or thermal terms, and with collinear spin and no spin–orbit coupling.", "search": "The learned potential PET-MAD-S 1.6 proposed the structures: it dropped the atom on up to ten spots of each face (or of one, where they're alike) and put it at 16 random places in the sheet, all within 2.5 Å of the defect's middle, and relaxed 1 way through, of which 1 had its minima relaxed in DFT. The minima and tops given here were then relaxed in r²SCAN+rVV10, with every atom free and the cell fixed, the tops by a climbing elastic band. The atom was also dropped into the widest channel, and straight over the potential's best landing, in r²SCAN+rVV10 itself. The path is the lowest over all those hops, which may be joined through copies by symmetry. Hops that looked far lower than the highest weren't climbed. No path was tried on which the atom stays behind in place of one of the sheet's, so a lower route may exist.", "lab_check": "The barriers are unchecked, as we found no measured one for a metal's passage through a known opening. Against related measurements, mostly on supported sheets or bulk crystals, r²SCAN+rVV10 missed two of our marks. Taking a top under the free atom's energy plus 0.3 eV as passable, it gave 4 of 5 reported outcomes (3 of them inferred with DFT's help), but not the only one that was blocked, Au at bilayer silica. For K on graphene it gave a binding 46% (0.46 eV) stronger, and a height just over 7% lower, than those on graphite, against marks of 25% and 7%. It met our marks on 6 bond lengths in graphene's holes (1.2% off on average; 4 are EXAFS fits of N-doped carbon powders) and on adatoms' sites and magnetism (5 of 6 right, but not Co's site).", "known_errors": "The search can miss a lower path or minimum. A second one, with other random starts and twice the effort, moved 5 of 58 random cases' barriers by over 0.1 eV: one down by 0.4 eV (53%), and four up by 8 to 14%. Another learned potential led DFT to a barrier over 0.1 eV lower in 2 of 27 (by 4 to 5%), and to such a deeper minimum in 1 of 28 (by 7% of its binding). Cells about twice as large moved 10 barriers by 0.05 eV on average (1.5% of their mean, but 45% of the smallest), and their binding energies by up to 7%, though the cases that depend most on the k-mesh weren't among them. In 4 cases VASP, on the same structures, differed by up to 0.02 eV in the barrier (at most 8%) and up to 0.13 eV in the binding energy (29% of that one).", "definitions": "A minimum counts if the guest has pulled none of the sheet's atoms from its place and lies within 3.3 Å of the defect's axis, or else only where no other was found. A landing is the lowest such one that an atom dropped from that side relaxed into, which can lie within the sheet, or at which the proposed paths stopped at over 2.2 Å from the middle on that side, if the way from there has the same top. A barrier is the path's top over that landing, so it leaves out the energy to get away again afterwards. The binding energy is the free atom's and the empty sheet's, less that of the deepest minimum that counts, which needn't lie on the path. A height is over the sheet's middle plane, as that lies about the atom. The solid metal is fcc Ni.", "empty_sheet": {"cell": "Mo26Se54", "unstrained_lattice_constant_A": 3.304, "faces_are_alike": true, "widest_straight_channel_radius_to_the_nuclei_A": 1.9, "cell_moment_muB": {"r²SCAN+rVV10": 4.0, "HSE06+rVV10": 4.0, "rev-vdW-DF2": 4.0, "RPBE": 4.0}, "highest_filled_and_lowest_empty_level_from_the_upper_vacuum_eV": {"r²SCAN+rVV10": [-5.33, -4.96], "HSE06+rVV10": [-5.62, -4.79]}, "about": "This is the lowest form that was found from starts near the plain cut. One whose atoms have hopped to other sites could be lower.", "largest_move_as_the_opening_relaxed_A": 0.11}, "free_atom_moment_muB": {"r²SCAN+rVV10": 2.0, "HSE06+rVV10": 2.0, "rev-vdW-DF2": 2.0, "RPBE": 2.0}, "outcome": "In r²SCAN+rVV10 the opening holds the atom 4.4 eV more tightly than the perfect sheet does, so getting away costs more than passing.", "energies": {"barrier_from_above_eV": {"r²SCAN+rVV10": 0.18, "HSE06+rVV10": 0.16, "rev-vdW-DF2": 0.16, "RPBE": 0.16}, "binding_energy_eV": {"r²SCAN+rVV10": 7.22, "HSE06+rVV10": 6.53, "rev-vdW-DF2": 7.04, "RPBE": 6.19}, "top_over_the_free_atom_eV": {"r²SCAN+rVV10": -7.04, "HSE06+rVV10": -6.37, "rev-vdW-DF2": -6.88, "RPBE": -6.03}, "deepest_minimum_over_the_solid_metal_eV": {"r²SCAN+rVV10": -2.37}, "top_over_the_solid_metal_eV": {"r²SCAN+rVV10": -2.19}, "deepest_minimum_over_an_adatom_on_the_perfect_sheet_eV": {"r²SCAN+rVV10": -4.38, "HSE06+rVV10": -4.55, "rev-vdW-DF2": -4.03, "RPBE": -3.93}, "top_over_an_adatom_on_the_perfect_sheet_eV": {"r²SCAN+rVV10": -4.2, "HSE06+rVV10": -4.39, "rev-vdW-DF2": -3.87, "RPBE": -3.77}}, "agreement": {"barrier_from_above": "The 4 functionals span 0.02 eV (11% of r²SCAN+rVV10's value), and agree on the sign.", "binding_energy": "The 4 functionals span 1.03 eV (14% of r²SCAN+rVV10's value), and agree on the sign.", "top_over_the_free_atom": "The 4 functionals span 1.01 eV (14% of r²SCAN+rVV10's value), and agree on the sign."}, "landing_from_above": {"height_A": 0.24, "nearest_neighbours_A": {"Se": [2.32, 2.32, 2.34, 2.34, 2.5], "Mo": [2.88, 2.88]}, "guest_hirshfeld_moment_muB": 0.0, "guest_bader_charge_e": 0.39, "largest_move_of_a_sheet_atom_A": 0.39, "cell_moment_muB": {"r²SCAN+rVV10": 0.0, "HSE06+rVV10": 0.0, "rev-vdW-DF2": 0.0, "RPBE": 0.0}, "highest_filled_and_lowest_empty_level_from_the_upper_vacuum_eV": {"r²SCAN+rVV10": [-5.25, -4.68], "HSE06+rVV10": [-5.52, -4.48]}}, "top_of_the_path": {"height_A": -0.0, "nearest_neighbours_A": {"Se": [2.32, 2.32, 2.32, 2.32], "Mo": [2.84, 2.84]}, "guest_hirshfeld_moment_muB": 0.0, "guest_bader_charge_e": 0.41, "largest_move_of_a_sheet_atom_A": 0.09, "cell_moment_muB": {"r²SCAN+rVV10": 0.0, "HSE06+rVV10": 0.0, "rev-vdW-DF2": 0.0, "RPBE": 0.0}, "highest_filled_and_lowest_empty_level_from_the_upper_vacuum_eV": {"r²SCAN+rVV10": [-5.21, -4.72], "HSE06+rVV10": [-5.48, -4.62]}, "energy_of_bending_the_sheet_alone_eV": 0.12}, "path": {"about": "From above to below, in r²SCAN+rVV10, without the finer mesh. Energies count from the landing from above, and the images' include the smearing's entropy.", "steps": [{"minimum_eV": 0.0, "height_A": 0.24, "nearest_neighbours_A": {"Se": [2.32, 2.32, 2.34, 2.34, 2.5], "Mo": [2.88, 2.88]}}, {"hop": "climbed", "top_eV": 0.17, "images_height_A": [0.24, 0.14, -0.0, -0.14, -0.24], "images_eV": [0.0, 0.08, 0.17, 0.08, 0.0], "images_cell_moment_muB": [0.0, 0.0, 0.0, 2.0, 2.0]}, {"minimum_eV": 0.0, "height_A": -0.24, "nearest_neighbours_A": {"Se": [2.32, 2.32, 2.34, 2.34, 2.5], "Mo": [2.88, 2.88]}}], "crosses_this_far_from_the_axis_A": 0.6}, "structures": {"about": "Cartesian positions in Å, from r²SCAN+rVV10, of the guest and of 24 of the sheet's atoms about its way.", "cell": [[14.866, 8.583, 0.0], [-14.866, 8.583, 0.0], [0.0, 0.0, 17.0]], "empty": ["Mo 3.31 0.01 0.00", "Se 4.94 -0.96 1.66", "Se 4.94 -0.96 -1.66", "Se -3.25 1.88 1.64", "Se -3.25 1.88 -1.64", "Se 1.57 -0.91 1.59", "Se 1.57 -0.91 -1.59", "Mo -1.61 2.92 0.00", "Se 0.03 1.91 1.59", "Se 0.03 1.91 -1.59", "Mo 1.69 2.92 0.00", "Se 3.31 1.91 1.66", "Se 3.31 1.91 -1.66", "Se 1.66 4.81 1.67", "Se 1.66 4.81 -1.67", "Mo -1.68 -2.93 0.00", "Se 0.00 -3.82 1.66", "Se 0.00 -3.82 -1.66", "Mo 1.65 -2.88 0.00", "Se 3.30 -3.80 1.66", "Se 3.30 -3.80 -1.66", "Mo -3.33 -0.07 0.00", "Se -1.64 -0.98 1.59", "Se -1.64 -0.98 -1.59"], "landing_from_above": ["Ni 0.51 0.29 0.28", "Mo 3.36 -0.03 0.10", "Se 5.02 -0.98 1.73", "Se 4.95 -0.95 -1.62", "Se -3.31 1.85 1.61", "Se -3.29 1.94 -1.71", "Se 1.74 -1.00 1.75", "Se 1.55 -0.90 -1.44", "Mo -1.70 2.92 0.04", "Se 0.00 2.01 1.75", "Se -0.01 1.80 -1.44", "Mo 1.66 2.93 0.10", "Se 3.33 1.92 1.74", "Se 3.28 1.89 -1.56", "Se 1.67 4.84 1.73", "Se 1.65 4.76 -1.62", "Mo -1.68 -2.88 -0.15", "Se -0.06 -3.79 1.61", "Se 0.04 -3.82 -1.71", "Mo 1.68 -2.93 0.04", "Se 3.33 -3.84 1.70", "Se 3.33 -3.80 -1.65", "Mo -3.34 -0.02 -0.15", "Se -1.46 -0.84 1.33", "Se -1.84 -1.06 -1.91"], "top_of_the_path": ["Ni 0.55 0.32 0.00", "Mo 3.37 -0.03 0.00", "Se 4.99 -0.96 1.68", "Se 4.99 -0.96 -1.68", "Se -3.31 1.89 1.66", "Se -3.31 1.89 -1.66", "Se 1.65 -0.94 1.61", "Se 1.65 -0.94 -1.61", "Mo -1.70 2.91 0.00", "Se 0.01 1.90 1.61", "Se 0.01 1.90 -1.61", "Mo 1.66 2.93 0.00", "Se 3.31 1.91 1.65", "Se 3.31 1.91 -1.65", "Se 1.66 4.80 1.68", "Se 1.66 4.80 -1.68", "Mo -1.68 -2.88 0.00", "Se -0.01 -3.81 1.66", "Se -0.01 -3.81 -1.66", "Mo 1.67 -2.92 0.00", "Se 3.32 -3.82 1.67", "Se 3.32 -3.82 -1.67", "Mo -3.34 -0.02 0.00", "Se -1.68 -0.97 1.65", "Se -1.68 -0.97 -1.65"]}, "run_times": ["relaxation with r²SCAN+rVV10 in our DFT code (3 atoms): 7 s on 8 vCPUs (AMD EPYC).", "starting structures, relaxed by the learned potential PET-MAD-S 1.6 (80 atoms): 45 s on 4 vCPUs (AMD EPYC).", "r²SCAN+rVV10 relaxations in our DFT code, with searches for lower electronic states, 25 runs (80 to 81 atoms): 198 to 2,431 s each on 16 vCPUs (AMD EPYC).", "a search for resting places and paths, by the learned potential PET-MAD-S 1.6 (81 atoms): 264 s on 8 vCPUs (AMD EPYC).", "r²SCAN+rVV10 climbing elastic band in our DFT code, with a search for lower electronic states at its top (81 atoms): 1,123 s on 16 vCPUs (AMD EPYC).", "single points in our DFT code, with searches for lower electronic states, by r²SCAN+rVV10, rev-vdW-DF2, RPBE, 4 runs (1 to 81 atoms): 107 to 2,024 s each on 16 vCPUs (AMD EPYC).", "HSE06+rVV10 single point in our DFT code, started from r²SCAN+rVV10's, with searches for lower electronic states, 4 runs (1 to 81 atoms): 30 to 84 s each on one H200.", "single points in our DFT code, with searches for lower electronic states, by r²SCAN+rVV10 (80 atoms): 563 s on 16 vCPUs (AMD EPYC).", "r²SCAN+rVV10 relaxation of the solid metal in our DFT code (1 atoms): 8 s on 8 vCPUs (AMD EPYC)."]}